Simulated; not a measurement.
{"step": "Al(C2H5)2(acac)* → Al(C2H5)(acac)* + C2H5*", "abbreviations": {"acac": "acetylacetonate, C5H7O2"}, "face": "RhAl(110)", "about": "Part of a network of reactions for the thermal atomic layer deposition of RhAl on itself. The slab was cut from the crystal at rev-vdW-DF2's lattice (a = 2.990 Å), and is 6.4 Å thick, with its lowest 50% of atoms held and Al and Rh outermost. In rev-vdW-DF2 it had the lowest surface energy of 8 endings of 5 low-index faces that aren't polar, each in its smallest cell, at chemical potentials midway between those of the film's equilibria with its two neighbouring solids. In rev-vdW-DF2's tests of this slab with Cl, CO and an adatom, a finer k-mesh than the energies' moved an energy of adsorption by up to 0.04 eV (2.3%), a wider cell (where the site was the same) by 0.009 eV (0.5%), and more held layers by 0.06 eV (3.7%), where the percentages are of those energies' mean size.", "method": "Plane-wave PAW DFT in our DFT code. rev-vdW-DF2 made the structures and vibrations, from starts that learned potentials proposed, and r²SCAN+rVV10, optB88-vdW and RPBE are single points on those structures. optB88-vdW is close kin to rev-vdW-DF2, so their agreement shows little, and RPBE has no dispersion, so it binds large fragments too weakly. A star marks what is adsorbed. Each fragment is alone in its cell on a clean face, where a film that grows is crowded and rough. Energies are electronic, with no zero-point energy unless they say so. The slab is Al56Rh56, with its lowest 56 atoms held, in a cell of 1.77 nm² by 27.5 Å, with a dipole correction. Its k-mesh is 2×2 shifted for structures and 2×2 shifted for energies, which are extrapolated from a Gaussian smearing of 0.2 eV. Each energy had a search for lower electronic states. rev-vdW-DF2's also tested for a magnet, and the other methods have spin only where it found one. Wavenumbers are with the slab held still, so by the reduced mass the stretch of a bond to one of its atoms is too low, by up to about half where that atom is much the lighter. Reactants and products are each at their lowest found, and apart, from runs that aren't among those timed here. Free molecules and solids were relaxed in rev-vdW-DF2 too, in cells and meshes of their own, and each method has one cutoff for them and the slab. Atoms count as bonded within 1.22 times the sum of their covalent radii plus 0.1 Å, and hollows of different stacking aren't told apart.", "search": "The learned potential PET-MAD began 18 scans and 40 guesses with the bonds half made, and refined the lowest. Another learned potential climbed from 32 copies of the lowest tops. DFT tried 3 of the lowest paths, and a lower one may exist. Moves between sites and conformers are taken to be faster than the step. One calculator jumped between all these structures, which is the likely cause of any warning on its trajectory's energy.", "known_errors": ["Against 15 barriers of small molecules on Ru, Rh, Ir and NiAl, derived from measurements (three are those of functionals that match molecular beams, one of them RPBE), the mean absolute error was 0.41 eV (46% of the mean size) in rev-vdW-DF2, 0.50 (55%) in r²SCAN+rVV10, 0.35 (39%) in optB88-vdW and 0.16 (18%) in RPBE. On average rev-vdW-DF2 put the 7 from the gas 0.56 eV (77%) too low, the 5 splittings on the surface 0.29 eV (31%) too low and the 3 recombinations 0.28 eV (22%) too high. In rev-vdW-DF2, 29 differences between them of over 0.2 eV (0.87 on average) were 58% off, and 86% had the right sign. So rev-vdW-DF2 missed our pass mark (0.2 eV and 25%, with differences under 50% off and 85% right in sign). RPBE met it. Trends between faces are barely tested. No measured case had a halogen, a precursor or a large ligand, or was on Mo or a silicide.", "In all 26 whole reactions that were checked against tabulated enthalpies (of metal halides, carbonyls and RuO₄), all four methods put the way from the gaseous precursor to the film too far uphill, by a mean 1.6 to 1.9 eV a molecule (47% to 57% of the mean size). Their spread doesn't show this error, and how it's shared among the steps is unknown.", "A random 162 steps were searched again on PET-MAD alone, about three times as hard and from another seed. In rev-vdW-DF2 its top was over 0.1 eV lower (about 14% of a typical barrier) in 24, and that much higher in 11. Only 10 of the lower ones were converged saddles that lead to the products, and those were at most 0.5 eV lower.", "As a test of the program alone, VASP made r²SCAN+rVV10 single points on the same structures for 1099 steps of smaller fragments without spin. Its barriers differed from our DFT code's by a mean 0.004 eV (0.6% of their mean size), and by at most 0.03."], "outcome": "The top is a saddle that was converged on DFT's forces, with a negative curvature along its mode. DFT relaxations from its two sides gave the structures before and after it. Those could stop at 0.05 eV/Å, so either may be a shelf and no true minimum. It's the highest point of a path of several stages, not all of which DFT followed. ", "top_above_the_reactants_eV": {"rev-vdW-DF2": 0.34, "r²SCAN+rVV10": 0.28, "optB88-vdW": 0.43, "RPBE": 0.53, "range": "0.25 eV, 63% of their mean size (0.15 eV without RPBE)"}, "top_above_the_free_molecule_eV": {"rev-vdW-DF2": -1.32, "r²SCAN+rVV10": -1.7, "optB88-vdW": -1.26, "RPBE": 1.35, "range": "3.05 eV, 217% of their mean size (0.44 eV without RPBE)", "signs": "differ, but only by RPBE's"}, "reaction_energy_eV": {"rev-vdW-DF2": -0.39, "r²SCAN+rVV10": -0.36, "optB88-vdW": -0.3, "RPBE": -0.46, "range": "0.16 eV, 42% of their mean size (0.09 eV without RPBE)", "signs": "agree"}, "rates": {"about": "By transition-state theory, at kT/h over the highest in free energy of the top and the two sides, with no tunnelling, diffusion or count of equivalent paths. Where two fragments meet, a constant is per site, and is to be multiplied by both coverages. The adsorbate's atoms vibrate harmonically on a rigid slab, with imaginary modes and those under 50 cm⁻¹ raised to that, which understates the entropy of what is loosely bound.", "°C": [200, 300, 400], "forward": {"rev-vdW-DF2_zero_point_change_to_the_top_eV": 0.02, "rev-vdW-DF2_prefactor_over_the_top_at_300_°C_per_s": "8.4e+11", "log10_rate_constant_per_s": {"rev-vdW-DF2": [8.0, 8.7, 9.2], "r²SCAN+rVV10": [8.7, 9.3, 9.7], "optB88-vdW": [7.1, 7.9, 8.5], "RPBE": [6.1, 7.1, 7.8], "range": [2.6, 2.2, 1.9], "range_without_RPBE": [1.6, 1.4, 1.2]}}, "backward": {"rev-vdW-DF2_zero_point_change_to_the_top_eV": 0.01, "rev-vdW-DF2_prefactor_over_the_top_at_300_°C_per_s": "1.5e+11", "log10_rate_constant_per_s": {"rev-vdW-DF2": [3.2, 4.6, 5.5], "r²SCAN+rVV10": [4.3, 5.4, 6.3], "optB88-vdW": [3.3, 4.6, 5.6], "RPBE": [0.6, 2.4, 3.7], "range": [3.7, 3.0, 2.6], "range_without_RPBE": [1.1, 0.8, 0.8]}}, "from_the_gas": {"about": "Of an ideal gas that is trapped at every collision, and then either leaves or takes this step, on 15 sites a nm².", "collisions_per_site_and_s_at_10_Pa": [5900.0, 5400.0, 5000.0], "log10_chance_per_collision": {"rev-vdW-DF2": [0.0, 0.0, -0.1], "r²SCAN+rVV10": [0.0, 0.0, 0.0], "optB88-vdW": [0.0, 0.0, -0.3], "RPBE": [-23.9, -21.4, -19.6], "range": [23.9, 21.4, 19.6], "range_without_RPBE": [0.0, 0.0, 0.3]}}}, "in_rev-vdW-DF2": {"apart": {"Al(C2H5)2(acac)*": "H to 1 Rh; C to 1 Rh (×2); O to 1 Al (×2); C to 1 Al and 1 Rh", "Al(C2H5)(acac)*": "Al to 2 Al and 1 Rh; C to 1 Rh (×3); O to 1 Al (×2)", "C2H5*": "C to 1 Rh"}, "along_the_path": {"before": {"eV_against_the_top_on_the_structures_mesh": -0.33, "parting_Al1–C9_Å": 1.97, "bonded": "H to 1 Rh; C to 1 Al and 1 Rh; O to 1 Al (×2); C to 1 Rh (×2)"}, "top": {"eV_against_the_top_on_the_structures_mesh": 0.0, "parting_Al1–C9_Å": 2.12, "bonded": "Al to 2 Al and 1 Rh; C to 1 Rh (×4); O to 1 Al (×2)"}, "after": {"eV_against_the_top_on_the_structures_mesh": -0.09, "parting_Al1–C9_Å": 2.61, "bonded": "Al to 2 Al and 1 Rh; C to 1 Al and 1 Rh; H to 1 Al; C to 1 Rh (×3); O to 1 Al (×2)"}}, "at_the_top": {"bonds_to_the_slab_Å": {"Al1–Rh(s)": [2.77], "Al1–Al(s)": [2.94, 3.13], "C9–Rh(s)": [2.45], "C20–Rh(s)": [2.21], "O21–Al(s)": [1.85], "C22–Rh(s)": [2.24], "C24–Rh(s)": [2.2], "O29–Al(s)": [1.94]}, "own_bonds_Å": {"Al1–C2": 1.98, "C2–C5": 1.53, "Al1–C9": 2.12, "C9–C12": 1.54, "C16–C20": 1.52, "Al1–O21": 1.85, "C20–O21": 1.46, "C20–C22": 1.48, "C22–C24": 1.43, "C24–C25": 1.51, "Al1–O29": 1.85, "C24–O29": 1.43}, "bader_charge_e": -1.02, "bader_charges_e": {"Al1": 2.36, "C2": -0.63, "C5": 0.04, "C9": -0.58, "C12": 0.01, "C16": 0.04, "C20": 0.31, "O21": -1.43, "C22": -0.1, "C24": 0.35, "C25": 0.04, "O29": -1.41}, "work_function_eV": {"clean": 5.02, "with_it": 4.44}, "d_band_centre_of_the_bonded_atoms_when_clean_eV": -1.62, "largest_move_of_a_slab_atom_Å": 0.26, "wavenumbers_cm-1": "52i 42 84 90 109 123 135 140 173 179 199 210 215 222 242 256 261 285 288 305 318 355 371 393 396 450 508 518 539 553 574 584 604 691 761 775 842 903 909 918 927 944 963 993 1001 1005 1013 1027 1112 1138 1165 1177 1189 1226 1236 1348 1351 1353 1367 1394 1397 1400 1405 1413 1418 1423 1426 1426 1448 1463 2805 2867 2882 2886 2915 2918 2925 2928 2935 2948 2973 2988 2995 3001 3006 3026 3032", "structure_Å": "Al1 0.00 0.00 2.46; C2 -0.41 -0.11 4.39; H3 -1.06 0.76 4.60; H4 -1.09 -0.98 4.49; C5 0.67 -0.20 5.47; H6 0.24 -0.32 6.48; H7 1.34 -1.05 5.32; H8 1.30 0.71 5.50; C9 1.82 -1.08 2.32; H10 2.42 -1.92 1.93; H11 1.29 -1.63 3.13; C12 2.76 -0.03 2.92; H13 2.25 0.83 3.38; H14 3.42 0.40 2.13; H15 3.42 -0.47 3.70; C16 -3.71 0.55 3.00; H17 -4.16 -0.43 2.80; H18 -3.18 0.51 3.97; H19 -4.53 1.28 3.07; C20 -2.75 0.94 1.89; O21 -1.71 -0.06 1.73; C22 -2.14 2.28 2.03; H23 -2.81 3.01 2.49; C24 -0.77 2.68 2.01; C25 -0.35 3.89 2.82; H26 -1.15 4.65 2.86; H27 0.55 4.36 2.39; H28 -0.10 3.57 3.84; O29 0.31 1.75 1.95; Al(s) -1.44 -0.04 -0.10; Al(s) 0.97 1.85 0.13; Rh(s) 1.05 -0.78 0.02; Rh(s) -3.81 1.08 -0.04; Rh(s) -1.53 2.91 -0.03"}}, "notes": ["Whatever has over nine atoms other than H is in a wider cell than the rest. Each energy is taken against its own cell's clean slab.", "In RPBE the reactant lies above the free molecule at this structure, so that method's rates here mean little.", "No barrier was sought between the gas and its adsorbed state."], "run_times": ["a search for a fragment's poses with the learned potential PET-MAD (141 atoms): 1,037 s on 16 vCPUs (AMD EPYC).", "a search for a step's saddles with the learned potential PET-MAD (141 atoms): 2,624 s on 16 vCPUs (Intel Xeon).", "rev-vdW-DF2 search for a saddle and its ends in our DFT code, with the learned potential PET-MAD choosing the steps, 2 runs (141 atoms): 1,724 to 2,566 s each on 16 vCPUs (Intel Xeon).", "rev-vdW-DF2 relaxation of a slab in our DFT code (112 atoms): 67 s on 16 vCPUs (AMD EPYC).", "rev-vdW-DF2 single point on a slab in our DFT code, with a search for lower electronic states, 3 runs (112 to 141 atoms): 45 to 396 s each on 16 vCPUs (AMD EPYC).", "r²SCAN+rVV10 single point on a slab in our DFT code, with a search for lower electronic states, 2 runs (112 to 141 atoms): 139 to 198 s each on 16 vCPUs (AMD EPYC).", "optB88-vdW single point on a slab in our DFT code, with a search for lower electronic states, 2 runs (112 to 141 atoms): 38 to 57 s each on 16 vCPUs (AMD EPYC).", "RPBE single point on a slab in our DFT code, with a search for lower electronic states, 2 runs (112 to 141 atoms): 48 to 73 s each on 16 vCPUs (AMD EPYC).", "searches for saddles and their ends with a learned potential, and not DFT (141 atoms): 12 s on one shared H100.", "rev-vdW-DF2 force constants of an adsorbate by finite differences in our DFT code, 5 runs (141 atoms): 942 to 2,713 s each on 16 vCPUs (AMD EPYC, Intel Xeon)."]}